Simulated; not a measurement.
{"reaction": "Si(vinyl)F3 → SiF3 + vinyl", "what": "Loss of vinyl from trifluoro(vinyl)silane as a radical, in the gas", "ligands": {"vinyl": "vinyl"}, "about": "Each species is calculated as one uncharged molecule in vacuum, in its lowest form found, whatever its form in a real solid, liquid or vapour. Molecules are chosen to fill series, and some have never been made.", "series": ["Loss of X from SiF3X as a radical, in the gas", "Loss of vinyl from Si(vinyl)Z3 as a radical, in the gas"], "method": {"program": "The DFT code, in Gaussian basis sets, with all electrons and scalar relativity (X2C).", "structures": "Shapes, conformers and spins were searched with the learned potential OrbMol-v2. The lowest few of each spin were then relaxed in PBE0-D3(BJ), which also gave the harmonic vibrations. That used x2c-TZVPPall on C and H, and the energies' basis on other atoms.", "energies": "Single points on those structures, each with a search for lower electronic states, in x2c-TZVPPall (quadruple zeta from K on) with added diffuse functions, and with no counterpoise correction. Open shells are unrestricted, and so is a singlet where that lowers it. Each species has the spin that is lowest in ωB97M-V, which is the main method. ωB97M(2) is a double hybrid.", "CCSD(T)": "On restricted Hartree–Fock orbitals, in x2c-TZVPPall, plus MP2's change on going to x2c-QZVPPall with added diffuse functions. Hf to Hg instead have cc-pwCVTZ-PP and cc-pwCVQZ-PP, with core potentials. The valence is correlated, with any shells just under it, and the rest is frozen. It isn't extrapolated to a complete basis.", "thermal_terms": "An ideal gas at 1 bar, of rigid rotors with PBE0-D3(BJ)'s unscaled harmonic vibrations. The entropy of modes under about 100 cm⁻¹ is damped by Grimme's formula. Only one conformer counts, so entropies and free energies of floppy molecules are rough. All the methods share these terms, and the spin–orbit shift.", "charges_and_bond_orders": "Intrinsic charges and spin populations come from the DFT code's own form of intrinsic atomic orbitals, and bond orders are Wiberg–Mayer indices in similar orbitals.", "spin_orbit_coupling": "Only degenerate radicals' first-order lowering is counted, from their PBE0 orbitals, or for a free atom from the DFT code's built-in PBE atom."}, "check_against_measurements": "This reaction counts as unchecked, as the check had too few cases like it. On 36 measured main-group bond enthalpies (nearly all to H, halogens or alkyls, and none of them to Ga or In), ωB97M-V is off by a mean of 10 kJ/mol (3.1%), and passes the marks that were set beforehand.", "check_of_the_search": "Of 139 random reactions that were searched again, with 2.5 times the effort and other random starts, 0 of 263 species and 2 of 32 saddles came out over 4 kJ/mol lower. The largest fall in a barrier was 41 kJ/mol (13%). The reaction enthalpies moved by a mean of 0.1 kJ/mol (0.04%). That leaves out 1 whose repeat hadn't ended.", "products_less_reactants": {"enthalpy_at_298_K_kJ_per_mol": {"ωB97M-V": 457.9, "PBE0-D3(BJ)": 435.1, "r²SCAN-D4": 418.8, "ωB97M(2)": 455.2, "CCSD(T)": 451.9}, "agreement": "The 5 values agree on its sign. They span 39 kJ/mol, or 9% of ωB97M-V's.", "its_parts_kJ_per_mol": {"ωB97M-V electronic energy": 473.3, "spin–orbit shift": 0.0, "PBE0-D3(BJ) zero-point energy": -19.0, "heating to 298 K": 3.6}, "PBE0-D3(BJ)_entropy_at_298_K_J_per_mol_K": 175, "ωB97M-V_Gibbs_energy_at_1_bar_kJ_per_mol": {"298 K": 406, "500 K": 370, "700 K": 334}, "D3(BJ)_dispersion's_part_of_PBE0's_value_kJ_per_mol": 7.0}, "the_broken_bond_in_PBE0-D3(BJ)": {"ligand": "vinyl", "distances_Å": {"Si–C": 1.824}, "bond_order": 0.85, "relaxed_force_constant_N_per_m": 346, "ligand's_intrinsic_charge_e": -0.28, "ligand's_Bader_charge_e": -0.67, "electronic_energy_to_part_the_unrelaxed_fragments_kJ_per_mol": 468, "their_relaxation_afterwards_kJ_per_mol": {"the rest": 0, "the ligand": -17}}, "ceilings_on_the_rate": {"method": "A rough ceiling, as no path was searched: the equilibrium constant, times the rate at which the two products would rejoin if every collision of hard spheres 5 Å across did so, and at most kT/h. A barrier to rejoining, a change of spin or the need to line up makes the real rate lower, perhaps by powers of ten. It's the forward rate alone, in the high-pressure limit, so a small molecule at a reactor's pressure can be far slower, and a surface far faster. The rates aren't checked against measurements, and an error of 10 kJ/mol changes one 8-fold at 300 °C. The methods share their entropies, whose error can be tenfold too, and isn't in the spread.", "200 °C": {"log10_of_the_rate_per_s": {"ωB97M-V": -31.4, "PBE0-D3(BJ)": -28.9, "r²SCAN-D4": -27.1, "ωB97M(2)": -31.1, "CCSD(T)": -30.7}, "spread_across_methods_in_powers_of_ten": 4.3, "in_ωB97M-V": {"set_by": "the products' parting", "ΔH_kJ_per_mol": 457, "log10_of_the_prefactor_of_exp(−ΔH/RT)_per_s": 19.1}}, "300 °C": {"log10_of_the_rate_per_s": {"ωB97M-V": -22.6, "PBE0-D3(BJ)": -20.5, "r²SCAN-D4": -19.0, "ωB97M(2)": -22.4, "CCSD(T)": -22.1}, "spread_across_methods_in_powers_of_ten": 3.6, "in_ωB97M-V": {"set_by": "the products' parting", "ΔH_kJ_per_mol": 457, "log10_of_the_prefactor_of_exp(−ΔH/RT)_per_s": 19.0}}, "400 °C": {"log10_of_the_rate_per_s": {"ωB97M-V": -16.4, "PBE0-D3(BJ)": -14.7, "r²SCAN-D4": -13.4, "ωB97M(2)": -16.2, "CCSD(T)": -16.0}, "spread_across_methods_in_powers_of_ten": 3.0, "in_ωB97M-V": {"set_by": "the products' parting", "ΔH_kJ_per_mol": 456, "log10_of_the_prefactor_of_exp(−ΔH/RT)_per_s": 18.9}}}, "species": [{"species": "Si(vinyl)F3", "name": "trifluoro(vinyl)silane", "formula": "C2H3F3Si", "spin": "singlet", "starts_relaxed": {"by the learned potential": 24, "by DFT, until clearly higher": 1}, "in_PBE0-D3(BJ)": {"bonds_to_the_centre": [{"ligand": "vinyl", "count": 1, "distances_Å": {"Si–C": 1.824}, "bond_order": 0.85, "relaxed_force_constant_N_per_m": 346, "ligand's_intrinsic_charge_e": -0.28}, {"ligand": "F", "count": 3, "distances_Å": {"Si–F": 1.577}, "bond_order": 0.68, "relaxed_force_constant_N_per_m": 573, "ligand's_intrinsic_charge_e": -0.55}], "angles_degrees": {"C–Si–F": [111, 112], "F–Si–F": [106, 108]}, "centre's_charge_e": {"intrinsic": 1.93, "Bader": 3.22}, "dipole_moment_D": 2.63, "highest_filled_level_eV": -8.91, "orbital_gap_eV": 7.67, "zero_point_energy_kJ_per_mol": 137.4, "entropy_at_298_K_J_per_mol_K": 342, "strongest_harmonic_infrared_bands_[cm⁻¹,km/mol]": [[353, 38], [428, 44], [890, 230], [968, 351], [1033, 80]], "atoms_Å": "Si 0.000 0.000 0.000; C -2.341 0.037 -1.475; C -1.786 -0.222 -0.295; H -3.404 -0.095 -1.649; H -1.757 0.393 -2.317; H -2.414 -0.577 0.517; F 0.287 1.040 1.151; F 0.718 0.519 -1.305; F 0.702 -1.345 0.432"}}, {"species": "SiF3", "name": "silicon trifluoride", "formula": "F3Si", "spin": "doublet", "⟨S²⟩_in_ωB97M-V": 0.751, "starts_relaxed": {"by the learned potential": 16, "by DFT, until clearly higher": 3}, "in_PBE0-D3(BJ)": {"bonds_to_the_centre": [{"ligand": "F", "count": 3, "distances_Å": {"Si–F": 1.581}, "bond_order": 0.73, "relaxed_force_constant_N_per_m": 555, "ligand's_intrinsic_charge_e": -0.54}], "angles_degrees": {"F–Si–F": [108]}, "centre's_charge_e": {"intrinsic": 1.63, "Bader": 2.55}, "centre's_intrinsic_spin_population": 0.83, "dipole_moment_D": 1.11, "highest_filled_level_eV": -7.92, "orbital_gap_eV": 4.48, "zero_point_energy_kJ_per_mol": 22.1, "entropy_at_298_K_J_per_mol_K": 283, "strongest_harmonic_infrared_bands_[cm⁻¹,km/mol]": [[282, 20], [399, 58], [826, 75], [954, 371]], "atoms_Å": "Si 0.000 0.000 0.000; F -1.015 0.765 0.940; F -0.079 0.652 -1.438; F 1.459 0.234 0.562"}}, {"species": "vinyl", "name": "vinyl radical", "formula": "C2H3", "smiles": "[CH]=C", "spin": "doublet", "⟨S²⟩_in_ωB97M-V": 0.762}], "run_times": ["search over shapes, conformers and spins, with the learned potential OrbMol-v2, 3 runs (4 to 9 atoms): 14 to 37 s each on 4 vCPUs (AMD EPYC).", "PBE0-D3(BJ) relaxations and vibrations, in the DFT code, 3 runs (4 to 9 atoms): 19 to 74 s each on 4 vCPUs (AMD EPYC).", "single points in four functionals, with PBE0's charges and bond orders, in the DFT code, 3 runs (4 to 9 atoms): 13 to 70 s each on 4 vCPUs (AMD EPYC).", "CCSD(T) in a triple-zeta basis, and MP2 in a quadruple-zeta one, in the DFT code (9 atoms): 57 s on 8 vCPUs (AMD EPYC).", "CCSD(T) in a triple-zeta basis, and MP2 in a quadruple-zeta one, in the DFT code, 2 runs (4 to 5 atoms): 8 to 16 s each on 4 vCPUs (AMD EPYC).", "PBE0-D3(BJ) single points of the two unrelaxed fragments, in the DFT code (4 atoms): 5 s on 4 vCPUs (AMD EPYC)."]}